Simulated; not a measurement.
{"conductor": "Cu (fcc)", "boundary": "Σ5 (310)[001] symmetric tilt boundary", "disorientation_deg": 36.9, "guest": "S", "series": ["The resistance that guests add to the Σ5 (310)[001] symmetric tilt boundary of Cu (fcc)", "The resistance that S adds to conductors' grain boundaries"], "method": "Landauer transmission at zero bias between two semi-infinite perfect crystals, from plane-wave PAW DFT in our DFT code, in r²SCAN, PBEsol and LAK (the meta-GGA of Lebeda, Aschebrock and Kümmel), all on one structure. The junction's potential comes from a slab of 84 atoms, with about 15 Å or more of each crystal, k-points that span 38 Å or more, a Gaussian smearing of 0.1 eV and no search for lower electronic states. The program then solved that slab again with Fermi–Dirac occupations at 300 K, on k-points that it chose for an error of 1% in the resistance (600 inequivalent ones in r²SCAN, where the table of runs counts the first run's). Each crystal's potential comes from a bulk run of its own. The plane waves fade out smoothly around 450 eV in r²SCAN, 360 eV in PBEsol and 570 eV in LAK. The conductance per area, G, is averaged over the electrons' energies at 300 K, with the atoms at rest, and is summed over 599 inequivalent k-points in r²SCAN, which the program refined. With G₁ and G₂ the perfect crystals' ballistic conductances, the specific resistance is 1/G − (1/G₁ + 1/G₂)/2, a formula that takes the arriving electrons' directions to be randomised. 1 fΩ m² is 10⁻¹⁵ Ω m². Those sizes and methods are of the cell with 4.95 guests per nm². The clean boundary has the same cutoffs, in its own repeat.", "structure_found_by": "The clean boundary is flat, ordered and at 0 K. 1,189 trials on interatomic potentials, ranked by the learned potential PET-MAD, proposed its forms. r²SCAN relaxed the best in a periodic bicrystal, whose boundaries are about 12 Å apart, and this is the lowest that ended soundly, or the simplest that ties with it. It was then set between two perfect crystals at r²SCAN's lattice, which were held at the offset of that bicrystal's grains, and r²SCAN relaxed the 17 Å between them again, in a slab with about 7 Å or more of each. At 1.24 guests per nm², a learned potential proposed the guest's sites, r²SCAN relaxed 7 of them, and the lowest sound one was taken. Each denser cell starts from that site in a smaller repeat, with no new search, so it needn't be the lowest form at its coverage, and whether it would form wasn't calculated. Every cell was relaxed as a bicrystal with guests at one of its two boundaries, whose grains could part and slide, and then between perfect crystals as the clean one was. The guests are an ordered array, and not a random one. The dilute guest had no moment over 0.1 μB, so no cell has spin.", "tests": "On 15 ordered grain boundaries in 11 conductors, 25 Å of each crystal in the slab changed the resistance by at most 0.5%. Relaxing a region about 10 Å thicker around each of those boundaries changed its resistance by at most 2%. As a second code, SIESTA with TBtrans repeated 200 of our smaller ordered boundaries in PBEsol, on the same structures and by the same formula. Of those, 95 had a guest, and 183 were drawn at random. It gave no result on 2 more. Our DFT code's whole resistance differed from SIESTA's by a median 1.3%, and by at most 20%. In seven null tests, in which the guest was the host's own atom in a shaken supercell, the resistance came within 1.5% of the clean boundary's, and our margin for a real change is twice that. Without the refined run, what the guests add in the main method moved by a median 0.2% of the clean boundary's resistance, and by at most 3%, in 51 cells of 19 cases. A null test at copper's coherent twin was then 3.6% off, so without that run the margin is 7% at a boundary that reflects under a tenth.", "lab_check": "We found no usable measurement of what a known amount of an impurity adds to a boundary's resistance. On elemental metals' clean boundaries this method missed its lab check, as in earlier studies, since real polycrystals resisted up to several times as much.", "the_dilute_site": {"about": "In r²SCAN, PBEsol and RPBE, on r²SCAN's structures, scaled to each method's lattice, at a fixed length and at 0 K. A negative energy favours the boundary over the guest's lowest site in the bulk. In 20 tests, twice the area moved such an energy by about 0.04 eV on average (3 to 6% of the mean size), and by 0.2 eV at most. The lab check above isn't of these energies.", "sort": "in place of Cu", "distance_from_the_boundary's_plane_A": 1.23, "segregation_energy_eV": {"r²SCAN": -1.03, "PBEsol": -0.93, "RPBE": -0.85}}, "by_coverage": [{"guests_per_nm2": 1.24, "guests'_spacing_along_their_rows_and_between_those_A": [9.1, 8.8], "doubts": ["Some of these results are doubtful; see the notes after them."], "results": {"r²SCAN": {"specific_resistance_fOhm_m2": 0.299, "conductance_per_fOhm_m2": 0.8526, "perfect_crystal's_ballistic_conductance_per_fOhm_m2": 1.14, "percent_of_channels_reflected": 25.5, "program's_estimate_of_the_k_sum's_error_in_the_conductance_percent": 0.6}, "PBEsol": {"specific_resistance_fOhm_m2": 0.293, "conductance_per_fOhm_m2": 0.8589, "perfect_crystal's_ballistic_conductance_per_fOhm_m2": 1.15, "percent_of_channels_reflected": 25.2, "program's_estimate_of_the_k_sum's_error_in_the_conductance_percent": 0.7}, "LAK": {"specific_resistance_fOhm_m2": 0.308, "conductance_per_fOhm_m2": 0.8451, "perfect_crystal's_ballistic_conductance_per_fOhm_m2": 1.14, "percent_of_channels_reflected": 26.0, "program's_estimate_of_the_k_sum's_error_in_the_conductance_percent": 0.7}}, "clean_boundary's_specific_resistance_fOhm_m2": {"r²SCAN": 0.153, "PBEsol": 0.152, "LAK": 0.157}, "added_resistance_fOhm_m2": {"r²SCAN": 0.146, "PBEsol": 0.141, "LAK": 0.15}, "added_as_percent_of_the_clean": {"r²SCAN": 95, "PBEsol": 93, "LAK": 96}, "agreement": "All 3 methods with a value have it raise the resistance, by 93% to 96%.", "in_r²SCAN": {"guest's_neighbours_within_1.25_times_its_shortest_bonds_A": {"Cu": [2.24, 2.35, 2.37, 2.37, 2.43, 2.57, 2.57, 2.76, 2.84, 2.84]}, "widening_over_the_clean_boundary_A": 0.04, "grains'_slide_from_the_start_A": 0.01, "largest_change_in_a_distance_under_3.5_A_from_the_start_A": 0.02, "guest's_Bader_charge_e": -0.79}, "notes_on_the_results": {"doubts": ["In LAK this cell or the clean one lacks the second, refined self-consistent run, so their difference is less sure."]}}, {"guests_per_nm2": 2.47, "guests'_spacing_along_their_rows_and_between_those_A": [6.7, 6.1], "results": {"r²SCAN": {"specific_resistance_fOhm_m2": 0.454, "conductance_per_fOhm_m2": 0.7532, "perfect_crystal's_ballistic_conductance_per_fOhm_m2": 1.14, "percent_of_channels_reflected": 34.2, "program's_estimate_of_the_k_sum's_error_in_the_conductance_percent": 0.5}, "PBEsol": {"specific_resistance_fOhm_m2": 0.431, "conductance_per_fOhm_m2": 0.7672, "perfect_crystal's_ballistic_conductance_per_fOhm_m2": 1.15, "percent_of_channels_reflected": 33.1, "program's_estimate_of_the_k_sum's_error_in_the_conductance_percent": 0.5}, "LAK": {"specific_resistance_fOhm_m2": 0.474, "conductance_per_fOhm_m2": 0.7409, "perfect_crystal's_ballistic_conductance_per_fOhm_m2": 1.14, "percent_of_channels_reflected": 35.1, "program's_estimate_of_the_k_sum's_error_in_the_conductance_percent": 0.5}}, "clean_boundary's_specific_resistance_fOhm_m2": {"r²SCAN": 0.153, "PBEsol": 0.152, "LAK": 0.157}, "added_resistance_fOhm_m2": {"r²SCAN": 0.3, "PBEsol": 0.279, "LAK": 0.317}, "added_as_percent_of_the_clean": {"r²SCAN": 196, "PBEsol": 184, "LAK": 201}, "agreement": "All 3 methods with a value have it raise the resistance, by 184% to 201%.", "in_r²SCAN": {"guest's_neighbours_within_1.25_times_its_shortest_bonds_A": {"Cu": [2.27, 2.37, 2.37, 2.37, 2.44, 2.46, 2.6, 2.6]}, "widening_over_the_clean_boundary_A": 0.06, "grains'_slide_from_the_start_A": 0.14, "largest_change_in_a_distance_under_3.5_A_from_the_start_A": 0.32, "guest's_Bader_charge_e": -0.78}}, {"guests_per_nm2": 4.95, "guests'_spacing_along_their_rows_and_between_those_A": [3.6, 5.6], "doubts": ["Some of these results are doubtful; see the notes after them."], "results": {"r²SCAN": {"specific_resistance_fOhm_m2": 0.662, "conductance_per_fOhm_m2": 0.651, "perfect_crystal's_ballistic_conductance_per_fOhm_m2": 1.14, "percent_of_channels_reflected": 43.1, "program's_estimate_of_the_k_sum's_error_in_the_conductance_percent": 0.6}, "PBEsol": {"specific_resistance_fOhm_m2": 0.617, "conductance_per_fOhm_m2": 0.6717, "perfect_crystal's_ballistic_conductance_per_fOhm_m2": 1.15, "percent_of_channels_reflected": 41.5, "program's_estimate_of_the_k_sum's_error_in_the_conductance_percent": 0.6}, "LAK": {"specific_resistance_fOhm_m2": 0.704, "conductance_per_fOhm_m2": 0.6329, "perfect_crystal's_ballistic_conductance_per_fOhm_m2": 1.14, "percent_of_channels_reflected": 44.5, "program's_estimate_of_the_k_sum's_error_in_the_conductance_percent": 0.6}}, "clean_boundary's_specific_resistance_fOhm_m2": {"r²SCAN": 0.153, "PBEsol": 0.152, "LAK": 0.157}, "added_resistance_fOhm_m2": {"r²SCAN": 0.509, "PBEsol": 0.466, "LAK": 0.546}, "added_as_percent_of_the_clean": {"r²SCAN": 332, "PBEsol": 307, "LAK": 347}, "agreement": "All 3 methods with a value have it raise the resistance, by 307% to 347%.", "in_r²SCAN": {"guest's_neighbours_within_1.25_times_its_shortest_bonds_A": {"Cu": [2.27, 2.31, 2.34, 2.39, 2.39, 2.49, 2.62, 2.62]}, "widening_over_the_clean_boundary_A": 0.16, "grains'_slide_from_the_start_A": 0.43, "largest_change_in_a_distance_under_3.5_A_from_the_start_A": 0.42, "guest's_Bader_charge_e": -0.8}, "notes_on_the_results": {"doubts": ["From its start at the searched site the grains slid by 0.4 Å, and neighbours' distances changed by up to 0.4 Å. So the boundary has changed its form, and the added resistance includes that."]}}], "the_boundary": {"about": "In r²SCAN, for the clean boundary in the periodic bicrystal. A bond joins atoms within 3.05 Å. An atom is disturbed if its neighbours lie, as a root mean square, over a tenth of the shortest bond from their places in either grain.", "lattice_constants_A": [3.576, 3.576, 3.576], "energy_J_m2": 0.972, "excess_volume_A3_per_A2": 0.33, "repeat's_area_A2": 20.2, "the_boundary's_plane_is": "a mirror", "disturbed_atoms_per_nm2": 29.7, "net_bonds_missing_per_nm2": 14.8, "shortest_distances_A": {"bicrystal": {"Cu–Cu": 2.29}, "bulk": {"Cu–Cu": 2.53}}}, "structure_at_4.95_guests_per_nm2": {"guest's_place_among_the_atoms_between_counted_from_0": 13, "repeat_in_the_plane_A": [[3.5757, 0.0, 0.0], [0.0, 5.6536, 0.0]], "lower_crystal": {"fills_the_heights_below_A": 2.976, "vectors_A": [[-3.5757, 0.0, 0.0], [0.0, -5.6536, 0.0], [1.7878, -1.6961, 0.5654]], "atoms_A": [["Cu", 0.894, 0.857, 5.52]]}, "atoms_between_A": [["Cu", 0.894, 1.988, 3.256], ["Cu", 2.682, 0.29, 3.822], ["Cu", 0.894, 4.242, 4.391], ["Cu", 2.682, 2.548, 4.953], ["Cu", 0.894, 0.855, 5.516], ["Cu", 2.682, 4.811, 6.073], ["Cu", 0.894, 3.107, 6.66], ["Cu", 2.682, 1.408, 7.217], ["Cu", 0.894, 5.393, 7.787], ["Cu", 2.682, 3.725, 8.322], ["Cu", 0.894, 1.964, 8.934], ["Cu", 2.682, 0.275, 9.61], ["Cu", 0.894, 4.297, 10.026], ["S", 2.682, 2.424, 10.45], ["Cu", 2.682, 4.415, 11.676], ["Cu", 0.894, 0.416, 11.982], ["Cu", 2.682, 2.114, 12.702], ["Cu", 0.894, 3.844, 13.271], ["Cu", 2.682, 5.548, 13.816], ["Cu", 0.894, 1.557, 14.348], ["Cu", 2.682, 3.263, 14.932], ["Cu", 0.894, 4.962, 15.526], ["Cu", 2.682, 1.0, 16.077], ["Cu", 0.894, 2.689, 16.633], ["Cu", 2.682, 4.386, 17.206], ["Cu", 0.894, 0.431, 17.777], ["Cu", 2.682, 2.127, 18.333], ["Cu", 0.894, 3.819, 18.9], ["Cu", 2.682, 5.518, 19.468], ["Cu", 0.894, 1.562, 20.033]], "upper_crystal": {"fills_the_heights_above_A": 20.315, "vectors_A": [[3.5757, 0.0, 0.0], [0.0, 5.6536, 0.0], [-1.7878, 1.6961, 0.5654]], "atoms_A": [["Cu", 0.894, 0.429, 17.771]]}}, "run_times": ["r²SCAN relaxation between two leads, in our DFT code, 4 runs (54 to 216 atoms): 11 to 28 s each on one H200.", "r²SCAN relaxation of a bicrystal and its third vector, in our DFT code, 4 runs (80 to 160 atoms): 12 to 17 s each on one H200.", "r²SCAN transmission in our DFT code, 4 runs (84 to 336 atoms): 91 to 4,295 s each on one H200.", "PBEsol transmission in our DFT code, 4 runs (84 to 336 atoms): 87 to 5,237 s each on one H200.", "transmission in our DFT code, with no result as it passed its time limit: 7,204 s on one H200.", "LAK transmission in our DFT code, in which at least one calculation stopped for want of memory: 140 s on 32 vCPUs (AMD EPYC).", "LAK transmission in our DFT code, 4 runs (84 to 336 atoms): 112 to 3,342 s each on one H200.", "r²SCAN relaxation of a bicrystal and its third vector, in our DFT code, 2 runs (40 atoms): 17 to 48 s each on 16 vCPUs (AMD EPYC)."]}